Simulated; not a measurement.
{"film": "amorphous In–Ga–Zn oxide (In:Ga:Zn = 1:1:2)", "defect": "an oxygen vacancy", "method": "Plane-wave PAW DFT in VASP 6.6.1, with the potentials In_d, Ga_d_GW, Zn, O and H, at 450 eV, in a periodic amorphous cell of about 72 metal atoms, made self-consistent at the one k-point (¼, ¼, ¼). Each run begins with a rough one in PBEsol, which in a charged cell gives a BRMIX warning, as it starts from neutral atoms. Every run is a single point at a structure that r²SCAN relaxed in our DFT code, in a cell that a learned potential had quenched. A defect's structure is a minimum from a search about one site. It needn't be the lowest there, nor its charge the stable one. The cell has one defect for about 100 O, and a uniform background cancels any charge. Its O are matched to the perfect film's by the least movement, which also names any vacant site, and a distance from the defect is from the nearest of that site and its H. The O K edge is the absorption of X-rays by one O's 1s electron, in the dipole approximation, as the mean of three polarisations. The cell is made self-consistent, without spin, with a whole 1s electron or half of one taken from that O and from the cell, in the meta-GGA r²SCAN or LAK. With that density held, the empty levels are found at four special k-points. A line's energy is its level, plus the cost in total energy of the whole hole in the same functional, plus one constant for each method, which puts crystalline ZnO's highest peak at 537.6 eV, the median of seven published spectra, which span 1.1 eV. Lines are Gaussians, 1 eV wide at half height, and there are no vibrations or excitations of a second electron. Everything is for 528 to 548 eV. The edge is where the cross-section first reaches 0.25 Mb, the mean energy is weighted by it, and a peak is a maximum that stands out by 3% of the highest. An initial-state shift is the depth of r²SCAN's 1s level with no hole, less the mean in the perfect cell. For that, the levels of the half of the atoms that lie furthest from the defect are aligned with the perfect cell's. The O is the hydroxyl's, or at a vacancy the one within 4 Å whose level the vacancy changes most, up or down. It's compared with the O at the same site of the perfect film. A film's spectrum would be the mean over all its O. The initial-state shifts aren't corrected for the charged defect's periodic images or background. In, Ga and Zn count as bonded to O within 2.65, 2.35 and 2.5 Å, and to H within 2.45, 2.2 and 2.25, and H to O within 1.3.", "film's_making": "The film is modelled by 8 cubic, periodic and stoichiometric cells of 162 atoms, with no surface and no hydrogen of their own. A learned potential cooled each from a melt, at 30 K/ps from 1,900 to 700 K, at no pressure. Most compositions were cooled more slowly, but those like this one then tend to crystallise. r²SCAN relaxed the cells to zero pressure, though a cube keeps a shear stress of about 1 GPa, and aged them: it put a vacancy (neutral, and +2) or a proton at each O, or a hydride beside each metal atom, relaxed, undid that and relaxed again, and kept any form that was over 0.04 eV lower with no O–O or metal–metal bond. A wider search can still find lower ones. A sputtered or ALD film isn't made so, and its structure may differ.", "known_errors": "At three sites in r²SCAN with a whole hole, a 3×3×3 mesh in place of the four k-points changed the cross-section by 1% on average, and moved the edge and peaks by at most 0.1 eV, though a faint peak can come or go. No larger cell was tried, and no second code has repeated a spectrum.", "lab_check": "Six measured peaks of crystalline β-Ga₂O₃, In₂O₃ and Mg(OH)₂ were compared with our nearest ones. On the scale that we had fixed beforehand, from the highest peaks of ZnO and MgO, r²SCAN's with a whole hole were 1.0 eV off on average, or 30% of the peaks' spacing, which misses our bar of 15%. That matched different peaks of MgO, so after seeing the spectra we set the scale here on ZnO alone. On it the miss is 0.5 eV (15%) with a whole hole in either functional, which is no fresh test. Half a hole does as well on the oxides, but gives no separate first peak in the hydroxide. The heights weren't checked, and we found no measured spectrum of a film like these or of a defect.", "series": "O K edges: oxygen vacancies in amorphous In–Ga–Zn oxide (In:Ga:Zn = 1:1:2)", "cell": {"name": "cell 2, site 153", "atoms_with_no_defect": "In18 Ga18 Zn36 O90", "side_Å": 12.79, "film's_density_g/cm³": 5.67}, "charge": "+2", "metals_about_the_vacant_site_in_the_perfect_film": "InGaZn2", "atoms_within_4_Å_of_the_defect_or_described_below,_by_their_numbers_in_this_cell,_xyz_in_Å": "the vacant site: 0.00 0.00 0.00; Zn 40: 0.92 0.38 -1.49; In 8: -2.28 0.41 -0.30; O 74: -1.06 0.21 -2.09; O 109: 1.06 -1.54 -1.55; Zn 59: 0.55 -2.46 0.14; O 97: 2.51 0.63 -0.08; O 123: -2.01 0.21 1.96; Zn 47: -1.18 -1.87 -1.98; O 76: -0.63 -2.38 1.77; O 84: 1.32 1.28 2.49; Ga 27: 2.04 2.11 1.02; O 106: 0.92 3.12 0.07; O 134: -2.05 2.52 -0.14; O 95: -2.76 -1.57 -0.79; Zn 36: 3.06 -0.99 0.92; O 158: 1.46 1.89 -2.59; In 14: -0.83 -1.03 3.29; O 149: 2.19 -2.73 1.14; O 136: -0.87 -3.54 -0.68; Zn 63: -2.60 2.13 1.90; Zn 48: -0.68 3.85 0.79", "about_this_form": ["The film doesn't go back once this defect is undone, so its changes include a lasting rearrangement."], "O": "atom 123", "is": "the most changed O within 4 Å", "neighbours_(and_how_many_O_each_metal_has)": "Zn at 2.00 Å (4 O), In at 2.17 Å (5 O), In at 2.27 Å (5 O), In at 2.28 Å (5 O)", "from_the_defect_Å": 2.82, "in_the_perfect_film": "In at 2.12 Å (6 O), Zn at 2.14 Å (5 O), In at 2.16 Å (5 O), Zn at 2.17 Å (5 O)", "moved_from_there_Å": 0.88, "initial-state_shift_in_r²SCAN_eV": -0.04, "of_which_the_change_from_the_perfect_film_eV": 0.61, "absorption_in_the_perfect_film": {"cross-section_in_Mb_at_every_0.5_eV_from_528_eV": {"r²SCAN, whole hole": "0.00 0.00 0.00 0.00 0.02 0.06 0.14 0.33 0.56 0.69 0.74 0.72 0.75 0.80 0.81 0.82 0.80 0.75 0.76 0.78 0.79 0.81 0.75 0.65 0.51 0.45 0.42 0.38 0.33 0.30 0.28 0.29 0.33 0.34 0.35 0.35 0.33 0.30 0.29 0.30 0.32", "r²SCAN, half a hole": "0.00 0.00 0.00 0.02 0.05 0.10 0.22 0.38 0.54 0.68 0.74 0.75 0.80 0.83 0.85 0.86 0.88 0.90 0.91 0.94 1.01 1.07 1.03 0.86 0.70 0.63 0.56 0.49 0.42 0.36 0.35 0.38 0.40 0.40 0.41 0.39 0.35 0.33 0.33 0.35 0.37", "LAK, whole hole": "0.00 0.00 0.00 0.00 0.02 0.06 0.15 0.33 0.54 0.68 0.74 0.72 0.74 0.79 0.80 0.80 0.77 0.73 0.74 0.75 0.77 0.78 0.72 0.61 0.49 0.43 0.40 0.37 0.33 0.31 0.29 0.29 0.32 0.33 0.34 0.34 0.32 0.28 0.28 0.30 0.32"}, "peaks_in_eV_(and_Mb)": {"r²SCAN, whole hole": "535.6 (0.82), 538.4 (0.81), 545.4 (0.35)", "r²SCAN, half a hole": "538.6 (1.07), 545.0 (0.41)", "LAK, whole hole": "535.3 (0.80), 538.3 (0.78), 545.3 (0.34)"}, "edge_eV": {"r²SCAN, whole hole": 531.33, "r²SCAN, half a hole": 531.1, "LAK, whole hole": 531.3}, "mean_energy_eV": {"r²SCAN, whole hole": 538.12, "r²SCAN, half a hole": 538.29, "LAK, whole hole": 538.09}}, "absorption_with_the_defect": {"cross-section_in_Mb_at_every_0.5_eV_from_528_eV": {"r²SCAN, whole hole": "0.00 0.00 0.00 0.00 0.00 0.03 0.11 0.37 0.76 0.93 0.89 0.82 0.80 0.80 0.75 0.66 0.65 0.70 0.74 0.71 0.64 0.57 0.51 0.47 0.45 0.47 0.47 0.46 0.45 0.40 0.32 0.28 0.28 0.31 0.33 0.32 0.32 0.38 0.39 0.38 0.37", "r²SCAN, half a hole": "0.00 0.00 0.00 0.00 0.02 0.07 0.20 0.47 0.74 0.90 0.92 0.88 0.93 0.94 0.84 0.78 0.81 0.89 0.91 0.87 0.81 0.72 0.63 0.59 0.60 0.62 0.61 0.59 0.55 0.44 0.36 0.34 0.35 0.36 0.36 0.36 0.41 0.43 0.42 0.41 0.41", "LAK, whole hole": "0.00 0.00 0.00 0.00 0.01 0.04 0.15 0.43 0.79 0.89 0.83 0.79 0.79 0.81 0.74 0.63 0.62 0.67 0.70 0.66 0.61 0.55 0.50 0.45 0.44 0.46 0.45 0.44 0.44 0.40 0.32 0.28 0.29 0.31 0.32 0.30 0.32 0.37 0.38 0.37 0.37"}, "peaks_in_eV_(and_Mb)": {"r²SCAN, whole hole": "532.5 (0.93), 537.1 (0.74)", "r²SCAN, half a hole": "532.8 (0.92), 534.3 (0.95), 536.8 (0.92), 540.5 (0.62)", "LAK, whole hole": "532.4 (0.89), 534.4 (0.81), 537.0 (0.70)"}, "edge_eV": {"r²SCAN, whole hole": 531.32, "r²SCAN, half a hole": 531.12, "LAK, whole hole": 531.22}, "mean_energy_eV": {"r²SCAN, whole hole": 538.12, "r²SCAN, half a hole": 538.18, "LAK, whole hole": 538.08}}, "change_from_the_perfect_film_eV": {"edge": {"r²SCAN, whole hole": -0.01, "r²SCAN, half a hole": 0.01, "LAK, whole hole": -0.08}, "mean energy": {"r²SCAN, whole hole": 0.0, "r²SCAN, half a hole": -0.11, "LAK, whole hole": -0.02}}, "run_times": ["r²SCAN ground state, with core levels and field gradients, in VASP, 2 runs (161 to 162 atoms): 608 to 616 s each on 16 vCPUs (AMD EPYC, Intel Xeon).", "r²SCAN single point with a core hole, and its absorption at that density, in VASP, 2 runs (161 to 162 atoms): 2,524 to 2,891 s each on 16 vCPUs (AMD EPYC, Intel Xeon).", "r²SCAN single point with half a core hole, and its absorption at that density, in VASP, 2 runs (161 to 162 atoms): 1,607 to 2,843 s each on 16 vCPUs (AMD EPYC).", "LAK single point with a core hole, and its absorption at that density, in VASP, 2 runs (161 to 162 atoms): 1,828 to 2,848 s each on 16 vCPUs (AMD EPYC).", "LAK ground state, with core levels and field gradients, in VASP, 2 runs (161 to 162 atoms): 717 to 967 s each on 16 vCPUs (AMD EPYC, Intel Xeon)."]}